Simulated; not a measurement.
{"formula": "Ni2IrSn", "space_group": "P4/mmm", "property": "magnetic ground state among collinear orders", "method": {"name": "r²SCAN", "program": "dft", "known_error": "On metals of V to Ni other than oxides and halides in our tests, it told rightly whether a magnet has a net moment or is an antiferromagnet in 82 of 96, made strong magnets' net moments 14% too large on average, and gave moments to 13 of 22 that have no magnetic order. Its competing phases and elements may have used any of our builds. Put on one zero, their energies agreed within 0.13 meV per atom in nine of ten, but about one magnetic run in fifty ended in another state."}, "notes": ["The moments are spins alone, and a site's is that within a sphere whose radius is about 0.4 of its atom's shortest bond.", "The values with spin–orbit coupling rest on a further run, with no atom moved and the spins started along c. All the others leave it out.", "Moments that are too large can reverse the polarisation's sign, as they do in iron.", "In our tests r²SCAN made most magnetic metals' net moments too large, a few by over half. A weak moment can be several times too large, and even a large one may not be real."], "caution": "Some of these results are doubtful; see the notes after them.", "values": {"magnetic_order": "ferromagnetic", "kind_of_order_is_decided_in_this_method": true, "net_moment_μB_per_formula_unit": 0.91, "magnetisation_T": 0.19, "site_moments_μB": {"Ni": 0.47, "Ir": 0.1}, "spin_polarisation_at_fermi_level_percent": -19, "with_spin_orbit": {"sizes_of_spin_moments_μB": {"Ni": 0.45}, "net_spin_moment_μB_per_formula_unit": 0.9}, "without_it_on_the_same_k_points": {"sizes_of_spin_moments_μB": {"Ni": 0.47}, "net_spin_moment_μB_per_formula_unit": 0.91}, "list_of_orders": [{"order": "parallel spins", "energy_meV_per_magnetic_atom": 0}, {"order": "spins opposed in none of the Ni–Ni pairs at 2.69 Å and 1/6 at 3.80 Å", "energy_meV_per_magnetic_atom": 9.2}, {"order": "spins opposed in none of the Ni–Ni pairs at 2.69 Å and 1/3 at 3.80 Å (0.3 μB on Ni)", "energy_meV_per_magnetic_atom": 16.5}, {"order": "spins opposed in half of the Ni–Ni pairs at 2.69 Å and all at 3.80 Å (0.2 μB on Ni)", "energy_meV_per_magnetic_atom": 19.8}]}, "structure": {"cell": {"a": 3.8, "c": 3.796}, "sites": [["Ni", "2e", 0, 0.5, 0.5], ["Ir", "1a", 0, 0, 0], ["Sn", "1c", 0.5, 0.5, 0]], "relaxed_in": "r²SCAN", "starting_structure": "a calculated one from the Alexandria database"}, "ground_state": {"method": "r²SCAN", "program": "dft", "energy_above_hull_meV_per_atom": 49}, "notes_on_the_results": {"notes": ["By their coarse meshes of k-points, the list's energies can be several meV off.", "The polarisation is averaged over about 0.1 eV, and is negative since it favours the minority spin.", "This is the lowest state found from 11 collinear starts. The list's distances and energies, per Ni, are from rougher runs with fewer k-points, on the structure relaxed from parallel spins. With the two compared states relaxed and with the full k-points, the best other state of short period (spins opposed in none of the pairs at 2.69 Å and 1/3 at 3.80 Å) lies 15.8 meV per Ni higher. An order that turns over less often, as with two layers up and two down, or unevenly, as with one spin in four, lies closer to parallel spins, at +8.3 meV per Ni with the full k-points, but isn't counted as the best other state. The list leaves out further states, from +20 up."]}}